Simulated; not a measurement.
{"formula": "YCo2Si4", "space_group": "Pnma", "property": "plasma frequency and Fermi velocity", "method": {"name": "r²SCAN", "program": "The DFT code and BoltzTraP2 26.3.1", "known_error": "In our tests on 28 metals, its plasma frequencies missed the measured ones by 13% in the median and were mostly too high, most of all in the magnets Fe and FeSn, at 1.7 and 2.6 times the measured."}, "notes": ["BoltzTraP2 interpolated the bands from 672 irreducible k-points. The sums over the Fermi surface are at 300 K, without spin–orbit coupling. The plasma frequency is Drude's, unscreened. All electrons are taken to have one mean free path λ, which isn't calculated. Correlations that make electrons heavier are left out.", "The remaining notes are on the crystal's structure and ground state.", "r²SCAN puts the magnetic metals Cr, Fe and Co too low in energy beside many of their compounds, so one that has been made can seem unstable, most of all where that element is among its competing phases."], "values": {"plasma_frequency_eV": 3.21, "rms_fermi_velocity_1e5_m_per_s": 4.8, "resistivity_times_mean_free_path_1e-16_ohm_m2": 23.7, "lowest_plasma_frequency_eV": 1.59, "highest_plasma_frequency_eV": 4.9, "resistivity_times_mean_free_path_along_best_axis_1e-16_ohm_m2": 10.6, "resistivity_times_mean_free_path_along_worst_axis_1e-16_ohm_m2": 84.1}, "structure": {"cell": {"a": 16.148, "b": 3.885, "c": 6.185}, "sites": [["Y", "4c", 0.1406, 0.25, 0.0126], ["Co", "4c", 0.2112, 0.25, 0.4872], ["Co", "4c", 0.4658, 0.25, 0.2465], ["Si", "4c", 0.0656, 0.25, 0.529], ["Si", "4c", 0.2969, 0.25, 0.7881], ["Si", "4c", 0.3197, 0.25, 0.183], ["Si", "4c", 0.4739, 0.25, 0.634]], "relaxed_in": "r²SCAN", "starting_structure": "a calculated one from the Alexandria database"}, "ground_state": {"method": "r²SCAN", "program": "dft", "energy_above_hull_meV_per_atom": 92, "magnetic_order": "none"}, "notes_on_the_results": {"notes": ["The plasma frequency is 4.90 eV along b, 2.10 along c and 1.59 along a, with a root mean square of 3.21. On their own k-mesh, these sums have 0.24 states per eV and atom at the Fermi level.", "The resistivity times λ is 10.6 × 10⁻¹⁶ Ω m² along b, 50.1 along c and 84.1 along a, with a harmonic mean of 23.7."]}, "run_times": {"this_property": ["r²SCAN single point with band energies, 7 runs (28 atoms, 120 k-points): from 18 s (bands at 108 k-points) to 2.5 min (bands at 320 k-points) on 16 vCPUs, summing to 10 min.", "BoltzTraP2, band interpolation and Boltzmann transport, 4 runs (28 atoms, 10 bands): from 3 s (53 irreducible k-points) to 5 s (672 irreducible k-points) on 4 vCPUs (Intel Xeon), summing to 14 s.", "Together these used 2.8 vCPU-hours."]}}